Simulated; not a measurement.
{"formula": "HfCo", "space_group": "Pm-3m", "property": "orbital make-up of the electronic states", "method": {"name": "r²SCAN, with Löwdin's projections of the states", "program": "our DFT code", "known_error": "In our tests on 61 crystals, our DFT code and VASP agreed within 0.05 eV on a centre and 1 point on a share nine times in ten, but another choice of orbitals often changes a share by 10 to 60% of itself, and typically moves a centre by 0.1 eV, or by 0.3 for an early metal's d and 0.7 for a metal's p."}, "notes": ["Our DFT code projects the states on free atoms' orbitals, made orthogonal by Löwdin's method, and our own script averages over energy, so counts and shares are approximate.", "A shell's centre is the mean energy of the middle 80% of its filled states, over all its element's atoms, and its marks are the means around their 10% and 90% points. Its count includes its share of the bonds, so a formally empty shell has one too.", "Energies are from the Fermi level, and states are counted down to −12 eV, or −17 for Hf 5d. A shell may have gaps between its marks, so its centre is a mean and needn't be a level. Weight in a distant band can pull a mark far out, and the centre too.", "Densities of states are of both spins, and are converged to about 5%, except beside narrow peaks and in dips. Those at the Fermi level are averaged over about 0.1 eV, so beside a steep edge they take in its tail.", "The rest of the states lies in shells that aren't named, such as most elements' outer s, or in no orbital, as between the atoms. Most metals' empty p shells aren't projected on, so their neighbours' counts and shares take in part of that weight.", "These states are calculated without spin–orbit coupling, which would split Hf 5d.", "The remaining notes are on the crystal's structure and ground state.", "r²SCAN can give a metal moments that are too large, or that the real one lacks, and can choose the wrong order."], "values": {"filled_shells": {"Hf 5d": {"electrons_per_atom": 3.2, "centre_eV": -2.65, "lower_mark_eV": -4.6, "upper_mark_eV": -0.8}, "Co 3d": {"electrons_per_atom": 7.8, "centre_eV": -2.54, "lower_mark_eV": -3.9, "upper_mark_eV": -1.4}}, "states_at_the_fermi_level_per_eV_per_atom": 0.38, "mean_states_per_eV_per_atom_in_ranges_from_the_fermi_level": {"−1.5 to 0 eV": 0.65, "−0.3 to 0 eV": 0.36, "0 to 0.3 eV": 0.41, "0 to 1.5 eV": 0.84}, "shares_at_the_fermi_level_percent": {"Hf 5d": 62, "Co 3d": 18, "the rest": 20}, "states_at_the_fermi_level_per_eV_per_atom_of_its_element": {"Hf 5d": 0.47, "Co 3d": 0.14}}, "structure": {"cell": {"a": 3.169}, "sites": [["Hf", "1a", 0, 0, 0], ["Co", "1b", 0.5, 0.5, 0.5]], "relaxed_in": "r²SCAN", "starting_structure": "a measured one from the Crystallography Open Database"}, "ground_state": {"method": "r²SCAN", "program": "our DFT code", "energy_above_hull_meV_per_atom": 0, "magnetic_order": "ferromagnetic"}, "notes_on_the_results": {"notes": ["Within 1.5 eV of the Fermi level the density of states, per eV and atom and averaged over about 0.1 eV, is highest (2.06) at the lower end of that range. Within 1.5 eV of the Fermi level it is lowest (0.35) at −0.15 eV."]}, "run_times": {"this_property": ["Our DFT code, r²SCAN single point with density of states (2 atoms, 11×11×11 k-mesh, 21×21×21 k-mesh for the density of states, spin-polarised): 15 s on 4 vCPUs (Intel Xeon)."]}}